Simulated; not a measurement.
{"formula": "Ga4AlSb5", "space_group": "R3m", "property": "Mössbauer parameters", "of": {"nucleus": "121Sb"}, "method": {"name": "r²SCAN+rVV10", "program": "dft", "known_error": "In our tests its isomer shifts missed 16 measured ones by 0.5 mm/s on average, and its quadrupole couplings missed 83 measured ones of various elements, three of them Sb's, by 10% in the median."}, "notes": ["The parameters are for atoms at rest. The coupling is eQVzz, for a tabulated quadrupole moment Q of −543 mb (Stone, IAEA, INDC(NDS)-0833, 2021). A site's number counts its element's sites in the structure's order.", "The isomer shift is against InSb, from the density at the nucleus by a straight line that is fitted to measured shifts. In our tests that line put InSb itself at +0.47 mm/s, and not at zero. How well it ranks similar crystals hasn't been tested.", "Spin–orbit coupling is left out, which can move the gradients at and beside Sb. In our tests it moved some heavy elements' by next to nothing, and Bi's in Bi₂Se₃ by over half.", "The remaining notes are on the crystal's structure and ground state.", "Without spin–orbit coupling, a narrow gap in r²SCAN+rVV10 of a compound of Sb, Te, Hg or Tl can be too wide as well as too narrow.", "With spin–orbit coupling a gap in r²SCAN+rVV10 is usually too narrow, so it needn't be nearer the real one than the gap without."], "values": {"sites": {"Sb1": {"isomer_shift_mm_per_s": 0.73, "quadrupole_coupling_mm_per_s": 0.17, "Vzz_1e21_V_per_m2": -0.38, "asymmetry": 0, "Vzz_axis": "along c (towards a neighbouring Ga)"}, "Sb2": {"isomer_shift_mm_per_s": 0.74, "quadrupole_coupling_mm_per_s": 0.22, "Vzz_1e21_V_per_m2": -0.51, "asymmetry": 0, "Vzz_axis": "along c (towards a neighbouring Ga)"}, "Sb3": {"isomer_shift_mm_per_s": 1.31, "quadrupole_coupling_mm_per_s": -3.04, "Vzz_1e21_V_per_m2": 6.94, "asymmetry": 0, "Vzz_axis": "along c (towards a neighbouring Ga)"}, "Sb4": {"isomer_shift_mm_per_s": 0.73, "quadrupole_coupling_mm_per_s": 0.18, "Vzz_1e21_V_per_m2": -0.41, "asymmetry": 0, "Vzz_axis": "along c (towards a neighbouring Ga)"}, "Sb5": {"isomer_shift_mm_per_s": 0.89, "quadrupole_coupling_mm_per_s": 2.5, "Vzz_1e21_V_per_m2": -5.69, "asymmetry": 0, "Vzz_axis": "along c (towards a neighbouring Al)"}}, "mean_isomer_shift_mm_per_s": 0.88}, "structure": {"cell": {"a": 4.324, "c": 52.97}, "sites": [["Ga", "3a", 0, 0, 0], ["Ga", "3a", 0, 0, 0.2004], ["Ga", "3a", 0, 0, 0.3998], ["Ga", "3a", 0, 0, 0.6002], ["Al", "3a", 0, 0, 0.8], ["Sb", "3a", 0, 0, 0.0499], ["Sb", "3a", 0, 0, 0.2503], ["Sb", "3a", 0, 0, 0.4498], ["Sb", "3a", 0, 0, 0.6501], ["Sb", "3a", 0, 0, 0.8504]], "relaxed_in": "r²SCAN+rVV10", "starting_structure": "a guess, made by putting other elements into another crystal's structure, and relaxing or resizing it with learned potentials"}, "ground_state": {"method": "r²SCAN+rVV10", "program": "dft", "energy_above_hull_meV_per_atom": 1, "magnetic_order": "none"}, "notes_on_the_results": {"notes": ["By Löwdin's projections, Sb2's valence shell holds 1.41 s and 3.35 p electrons, of which the p orbital along the axis of Vzz holds 1.12 electrons, and the two across it 1.12 each on average; Sb3's valence shell holds 1.41 s and 3.57 p electrons, of which the p orbital along the axis of Vzz holds 1.15 electrons, and the two across it 1.21 each on average; Sb5's valence shell holds 1.42 s and 3.42 p electrons, of which the p orbital along the axis of Vzz holds 1.18 electrons, and the two across it 1.12 each on average. These counts move charge from anions to cations, so they compare only between sites with like neighbours, and to about 0.03 electron. So small an imbalance says little about the gradient. In a few test crystals an s electron was worth about −19 mm/s of shift, and a p electron +1."]}, "run_times": {"this_property": ["r²SCAN+rVV10 single point with electric field gradients (10 atoms, 169 k-points): 24 s on 4 vCPUs (AMD EPYC).", "r²SCAN+rVV10 single point (10 atoms, 169 k-points): 32 s on 4 vCPUs (AMD EPYC).", "Together these used 3.7 vCPU-minutes."]}}